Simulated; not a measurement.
{"formula": "Mg4B6O12S", "space_group": "I-43m", "property": "spin–orbit splittings at the band edges", "method": {"name": "r²SCAN with spin–orbit coupling", "program": "dft", "known_error": "In our tests on 11 semiconductors with no atom heavier than tellurium, r²SCAN's split-off energies were typically 5% under the measured ones (in Carrier and Wei, arXiv:cond-mat/0403409), while its gaps are usually too narrow, and its spin splittings have had only one test against measurement (Sakano et al., arXiv:1205.3005)."}, "notes": ["The bands, and so the gap, were made self-consistent with spin–orbit coupling, with no atom moved.", "The remaining notes are on the crystal's structure and ground state.", "The gap in r²SCAN is typically 20 to 30% too narrow, by our tests."], "structure": {"cell": {"a": 7.682}, "sites": [["Mg", "8c", 0.1803, 0.1803, 0.1803], ["B", "12d", 0.25, 0.5, 0], ["O", "24g", 0.1451, 0.1451, 0.4303], ["S", "2a", 0, 0, 0]], "relaxed_in": "r²SCAN", "starting_structure": "a guess, made by putting other elements into another crystal's structure, and relaxing or resizing it with learned potentials"}, "values": {"r²SCAN_gap_without_the_coupling_eV": 6.44, "r²SCAN_gap_with_the_coupling_eV": 6.43, "valence_top_at": "Γ", "conduction_bottom_at": "Γ", "valence_split_off_energy_eV": 0.037, "valence_spin_splitting_meV": 0, "conduction_spin_splitting_meV": 0, "conduction_spin_splitting_coefficient_α_eV_Å": "under 0.05"}, "ground_state": {"method": "r²SCAN", "program": "dft", "energy_above_hull_meV_per_atom": 0, "magnetic_order": "none"}, "notes_on_the_results": {"notes": ["Without the coupling, the valence edge at Γ is a threefold level. With it, the edge there is fourfold, counting spins, and a twofold level lies 37 meV lower, which is the split-off energy.", "Without the coupling, the conduction edge isn't a threefold level that lies clear of the other bands, so it gets no split-off energy.", "Spins at the valence edge: the band's two branches lie within 1 meV of each other. At Γ the level is fourfold, or nearly, so no one linear coefficient describes it.", "Spins at the conduction edge: the band's two branches lie within 1 meV of each other. Near Γ they have no splitting that is linear in k, or one with a coefficient under 0.05 eV Å."]}, "run_times": {"this_property": ["r²SCAN+SOC single point with band energies (23 atoms, 4×4×4 k-mesh, with a search for the band edges over many further k-points): 30 s on 16 vCPUs (AMD EPYC)."]}}